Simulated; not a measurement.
{"material": "amorphous Sb₂₉Ge₁₀Se₆₁", "nominal_atomic_percent": {"Ge": 10.0, "Sb": 29.0, "Se": 61.0}, "how_its_cells_were_made": "A learned potential (a NEP) cooled 6 melts of about 100 atoms (starting temperature 1200 K) at 0.7 K/ps, under 0.3 GPa, and another, PET-MAD, annealed them. VASP, in r²SCAN+rVV10 without spin, then relaxed each glass's atoms and volume at 0 K. The melts were cooled under a load, which was chosen to bring six trial glasses near their measured densities. So fast a quench leaves more disorder than a real glass has, and the composition may really crystallise or unmix.", "cells": 6, "density": {"method": "The volume that VASP's r²SCAN+rVV10 gave after the learned potential's quench.", "known_error": "It was about 4% under the measured density in 32 chalcogenide glasses and films.", "g_per_cm3": 4.92}, "thermal_conductivity": {"method": "Calculated by the harmonic theory of Allen and Feldman, in r²SCAN+rVV10 without spin, by our plane-wave PAW DFT code. That relaxed each cell's atoms again at its volume, to 0.003 eV/Å, and found its force constants by perturbation theory, at 300 eV and Γ. They were interpolated to 4×4×4 wavevectors, with the long-ranged forces of the Born charges. A mode's diffusivity sums its couplings to the others by the heat flux, and we gave that sum's delta function a Gaussian's standard deviation of 0.34 to 0.37 meV, which is four spacings of the lower half of the modes. The modes have Bose–Einstein statistics, and the structure is frozen at every temperature. Anharmonicity, the long free paths of sound waves, any electrons' heat and a film's interfaces are left out.", "known_error": "It usually reads low, and it failed its check on changes. For about 35 chalcogenide glasses and films at room temperature, it gave a median of about 0.75 of the measured value, and 0.6 to 1.15 for eight in ten. Most bulk selenides read about 0.7, as did Ge₂Sb₂Te₅, the best-measured film, while one laboratory's films and two Te-rich glasses mostly read high. It followed the changes among bulk Ge–Ga–Se glasses, but among like tellurides it did worse than assuming none. Other temperatures are unchecked, and many such glasses soften or crystallise below 600 K.", "numerical_tests": "In tests on about ten chalcogenide cells, another k-point moved the value at 300 K by up to 4%, and the recommended 500 eV by about 1% at most. Leaving out the Born charges' forces lowered it by 2 to 6%. VASP's force constants, with our own sum, gave 7% more in one cell. Twice the atoms moved GeSe₂'s by −1 ± 3%.", "at_300_k_w_per_m_k": 0.161, "its_standard_error_over_the_cells": 0.006, "by_cell_at_300_k_w_per_m_k": {"1": 0.146, "2": 0.178, "3": 0.145, "4": 0.163, "5": 0.176, "6": 0.159}, "thermal_diffusivity_at_300_k_mm2_per_s": 0.124, "by_temperature_w_per_m_k": {"100 K": 0.145, "150 K": 0.154, "200 K": 0.158, "250 K": 0.16, "300 K": 0.161, "400 K": 0.162, "500 K": 0.163, "600 K": 0.163}}, "minimum_thermal_conductivity": {"method": "Cahill and Pohl's formula, for comparison, with the speeds of sound from Voigt's averages of VASP's r²SCAN+rVV10 elastic constants. For those a learned potential proposed how the ions follow a strain.", "known_error": "It reads high. For about 35 chalcogenides, the value at 300 K was a median 1.3 times the measured one, and 1.1 to 2.1 for eight in ten. Such cells' Young's moduli average about 14% under the measured ones, so the speeds are probably a little low.", "longitudinal_and_transverse_speeds_km_per_s": [2.24, 1.21], "at_300_k_w_per_m_k": 0.26, "at_high_temperature_w_per_m_k": 0.26}, "thermodynamics": {"method": "Our harmonic sums over the same r²SCAN+rVV10 modes of our DFT code, at constant volume.", "known_error": "They weren't checked against measurements. They leave out anharmonicity, expansion, the glass transition and the configurational entropy.", "heat_capacity_j_per_g_k": {"100 K": 0.203, "150 K": 0.236, "200 K": 0.251, "250 K": 0.259, "300 K": 0.264, "400 K": 0.268, "500 K": 0.271, "600 K": 0.272}, "vibrational_entropy_at_300_k_j_per_k_and_mole_of_atoms": 43.5, "zero_point_energy_mev_per_atom": 23.8}, "vibrations": {"method": "Our sums over the same harmonic r²SCAN+rVV10 modes and Allen–Feldman diffusivities of our DFT code, with the cells pooled. A participation ratio is 1 where all atoms share a mode's energy equally.", "known_error": "They weren't checked against measurements. In four cells of various glasses, VASP's wavenumbers agreed within about 5 cm⁻¹ (root mean square). So small a cell describes the lowest band poorly, and overstates a localised mode's participation ratio.", "columns": ["per cent of the modes", "their mean diffusivity in mm²/s", "per cent of the conductivity at 300 K", "their mean participation ratio at Γ", "per cent of the infrared intensity at Γ, by the Born charges of every cell"], "by_wavenumber_per_cm": {"0 to 20": [2.7, 0.475, 10.6, 0.38, 0.5], "20 to 40": [9.4, 0.293, 23.1, 0.5, 2.4], "40 to 60": [11.7, 0.206, 20.2, 0.47, 4.1], "60 to 80": [12.1, 0.15, 15.1, 0.45, 5.8], "80 to 100": [11.0, 0.119, 10.8, 0.41, 7.1], "100 to 120": [8.2, 0.084, 5.6, 0.33, 7.7], "120 to 140": [4.6, 0.05, 1.9, 0.19, 5.2], "140 to 160": [3.9, 0.045, 1.4, 0.12, 11.2], "160 to 180": [5.3, 0.062, 2.6, 0.16, 15.9], "180 to 200": [8.4, 0.061, 4.0, 0.22, 12.1], "200 to 220": [9.3, 0.045, 3.2, 0.23, 8.0], "220 to 240": [4.3, 0.019, 0.6, 0.1, 3.3], "240 to 260": [1.5, 0.009, 0.1, 0.06, 2.8], "260 to 280": [3.1, 0.015, 0.3, 0.06, 5.9], "280 to 300": [3.3, 0.015, 0.3, 0.06, 5.9], "300 to 320": [1.2, 0.008, 0.1, 0.04, 1.8]}}, "dielectric_response": {"method": "Perturbation theory in r²SCAN+rVV10 by our DFT code, on one shifted k-point, with the ions' part from the harmonic modes at Γ. One soft mode can dominate that part in a cell, so these are medians over every cell.", "known_error": "These weren't checked against measurements, and defect levels in a quenched cell's gap can inflate them. In 99 chalcogenide cells the electronic constant was a median 6% above that of a method in VASP, and the static one 9%. In cells 2, 3 and 6, the program warned that the k-points may be too few for this response.", "electronic_dielectric_constant": 9.46, "static_dielectric_constant": 23.9, "mean_born_charges_e": {"Ge": 2.56, "Sb": 3.03, "Se": -1.89}}, "run_times": ["r²SCAN+rVV10 relaxation, perturbation theory with a field and Allen–Feldman sums in our DFT code, 6 runs (98 to 102 atoms): 1,000 to 1,264 s each on 16 vCPUs (AMD EPYC)."]}